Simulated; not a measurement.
{"formula": "InSnICl2", "space_group": "P1", "property": "relaxed structure and formation energy", "method": {"name": "r²SCAN+rVV10", "program": "our DFT code", "known_error": "On layered crystals in our tests, it missed measured formation enthalpies by 0.08 eV per atom and volumes by 1.9% on average. Its competing phases and elements may have used any of our builds. Put on one zero, their energies agreed within 0.13 meV per atom in nine of ten, but about one magnetic run in fifty ended in another state."}, "notes": ["A learned potential took the relaxation's first steps, and DFT finished it. No distortion of lower symmetry was looked for, except any that an order of spins or orbitals brings, so the crystal may be unstable against one.", "The values with spin–orbit coupling rest on a further run, with no atom moved. All the others leave it out. In our tests on six compounds, our DFT code and VASP differed by 0.01 eV per atom on average in the coupling's effect on the formation energy.", "The hull is built from a list of measured and predicted phases of these elements, in the same method. Most of those were relaxed by a learned potential and then loosely by DFT, which in a few left the potential's cell as it was.", "A label such as Cl1 counts that element's sites, in the structure's order.", "Our list of phases has no other structure of this formula, so none was compared.", "The gap of a halide in r²SCAN+rVV10 is typically 25 to 35% too narrow, by our tests.", "With spin–orbit coupling a gap in r²SCAN+rVV10 is usually too narrow, so it needn't be nearer the real one than the gap without."], "caution": "Some of these results are doubtful; see the notes after them.", "structure": {"cell": {"a": 5.546, "b": 5.531, "c": 6.247, "alpha": 69, "beta": 106.78, "gamma": 85.41}, "sites": [["In", "1a", 0, 0, 0], ["Sn", "1a", 0.5484, 0.2451, 0.4027], ["I", "1a", 0.3137, 0.4915, 0.869], ["Cl", "1a", 0.5463, 0.7987, 0.3291], ["Cl", "1a", 1.006, 0.2336, 0.3576]], "relaxed_in": "r²SCAN+rVV10", "before_relaxation": {"source": "a calculated one, made by putting other elements into a structure from the Materials Project or the Crystallography Open Database and relaxing it with the learned potential PET-OMat", "space_group": "P1", "cell": {"a": 5.706, "b": 5.759, "c": 6.495, "alpha": 85.07, "beta": 88.53, "gamma": 88}, "sites": [["In", "1a", 0, 0, 0], ["Sn", "1a", 0.4107, 0.3917, 0.3348], ["I", "1a", 0.4212, 0.3819, 0.8606], ["Cl", "1a", 0.3835, 0.8473, 0.3017], ["Cl", "1a", 0.9462, 0.3553, 0.3133]]}}, "values": {"formation_energy_eV_per_atom": -0.875, "energy_above_hull_meV_per_atom": 81, "cohesive_energy_eV_per_atom": 2.91, "band_gap_eV": 2.21, "gap_is_direct": false, "least_direct_gap_eV": 2.46, "density_g_per_cm3": 4.27, "volume_Å3_per_atom": 33.53, "magnetic_order": "none", "formation_energy_with_spin_orbit_eV_per_atom": -0.864, "band_gap_with_spin_orbit_eV": 2.09, "least_direct_gap_with_spin_orbit_eV": 2.22, "dimensions_of_bonding": 2, "is_polar": true, "nearest_neighbours_Å": {"Sn–Cl": 2.63, "Sn–I": 2.94, "In–Cl": 2.95}, "neighbours": {"In": "2 Cl at 2.95 and 2.98 Å (79° apart), 2 I at 3.33 and 3.65 Å and 1 Sn at 3.53 Å [InCl₂I₂, all to one side, with angles of 69 to 147°; 2 more Cl at 3.69 to 3.76 Å]", "Sn": "4 Cl at 2.63 to 2.95 Å, 1 I at 2.94 Å and 1 In at 3.53 Å", "I": "1 Sn at 2.94 Å and 2 In at 3.33 and 3.65 Å", "Cl1": "2 Sn at 2.67 and 2.93 Å and 1 In at 2.98 Å", "Cl2": "2 Sn at 2.63 and 2.95 Å and 1 In at 2.95 Å"}, "lowest_mixture_of_other_formulas": [{"formula": "InCl3", "space_group": "C2/m", "share_of_atoms": 0.4, "formation_energy_eV_per_atom": -1.461, "structure_is_by_analogy": true}, {"formula": "SnICl", "space_group": "Pnma", "share_of_atoms": 0.3, "formation_energy_eV_per_atom": -0.889, "structure_is_from": "the Materials Project"}, {"formula": "InI", "space_group": "Cmcm", "share_of_atoms": 0.2, "formation_energy_eV_per_atom": -0.522, "structure_is_from": "the Materials Project"}, {"formula": "Sn", "share_of_atoms": 0.1}], "energy_above_that_mixture_meV_per_atom": 81}, "notes_on_the_results": {"notes": ["The crystal's relaxation moved far from the starting structure.", "Through its 2 I and 2 Cl, In shares a face with 1 Sn, an edge with 1 Sn, and corners with 2 In (In–I–In 105°) and 1 Sn. Through its 1 I and 4 Cl, Sn shares a face with 1 In, an edge with 1 In, and corners with 1 In and 4 Sn (Sn–Cl–Sn 162 to 168°).", "The strongest bonds, judged by their lengths, form layers, and the shortest contact between those is In–Sn at 3.53 Å.", "The formation energy is relative to fcc In, grey Sn, solid I₂ and Cl₂ molecules.", "No moments survive from a start with parallel spins.", "The band gap is indirect, from a point near k = (0.49, 0.39, 0.25) to the zone-boundary point k = (0, 0, 0.5). The least direct gap lies at a point near k = (0.5, 0.44, 0.22). Here k is in the reciprocal axes of the conventional cell."]}, "run_times": {"relaxation_and_ground_state": ["The learned potential PET-MAD, first guess at the structure, which DFT may not use (5 atoms): 18 s on 4 vCPUs (AMD EPYC).", "Our DFT code, r²SCAN+rVV10 single point, 2 runs (5 atoms): 5 s (36 k-points) and 28 s (48 k-points, spin-polarised) on 4 vCPUs.", "Our DFT code, r²SCAN+rVV10 relaxation (5 atoms, 48 k-points, 23 steps): 85 s on 4 vCPUs (Intel Xeon).", "Our DFT code, r²SCAN+rVV10 relaxation, 2 runs (5 atoms): 20 s (4×4×4 k-mesh, 9 steps) and 77 s (294 k-points, 10 steps) on 16 vCPUs (Intel Xeon).", "Our DFT code, r²SCAN+rVV10 single point with band energies (5 atoms, 4×4×4 k-mesh, bands at 203 k-points): 11 s on 16 vCPUs (AMD EPYC).", "Our DFT code, r²SCAN+rVV10 single point with band energies, 2 runs (5 atoms, 4×4×4 k-mesh): 15 s (bands at 15 k-points) and 20 s (bands at 38 k-points) on 4 vCPUs (Intel Xeon).", "Our DFT code, r²SCAN+rVV10+SOC single point with band energies, 2 runs (5 atoms, 36 k-points): 13 s (bands at 15 k-points) and 24 s (with a search for the band edges over many further k-points) on 16 vCPUs (Intel Xeon).", "Together these used 50 vCPU-minutes."]}}